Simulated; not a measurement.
{"formula": "BaSn2Sb2", "space_group": "R-3m", "property": "surface energy and work function", "of": {"face": "(0 0 0 1)", "termination": "Sn, with Sb at 1.41 Å beneath it as cut"}, "method": {"name": "r²SCAN+rVV10 on a slab", "program": "dft", "known_error": "In our r²SCAN tests, work functions were 0.2 eV too low on average and up to 0.7 (37 faces of 16 crystals), and five elements' mean surface energies within 21% of measurement; compounds' are untested."}, "notes": ["The surface stress is rough: in our test on one face of a metal, it went from 0.8 to 1.9 N/m with the mesh and the thickness.", "The cut breaks 16.8 Sn–Sn (3.38 Å) bonds per nm², for the two new faces together.", "The slab is bare and stoichiometric. A learned potential (PET-OMat) chose its cut and starting positions, from which r²SCAN+rVV10 relaxed it. A reconstruction may have been missed, and no other thickness was tried.", "The values leave out spin–orbit coupling."], "caution": "Some of these results are doubtful; see the notes after them.", "structure": {"cell": {"a": 4.543, "c": 28.49}, "sites": [["Ba", "3a", 0, 0, 0], ["Sn", "6c", 0, 0, 0.204], ["Sb", "6c", 0, 0, 0.4131]], "relaxed_in": "r²SCAN+rVV10", "starting_structure": "a calculated one from the Alexandria database", "slab": {"atoms": 10, "thickness_A": 19.0, "surface_cell": {"a": 4.54, "b": 4.54, "gamma": 120.0}}}, "values": {"surface_energy_J_per_m2": 0.35, "work_function_eV": null, "tensile_surface_stress_averaged_over_directions_N_per_m": 0.6, "outer_atoms_move_out_from_slab_middle_A": {"Sn": 0.02}}, "ground_state": {"method": "r²SCAN+rVV10", "program": "dft", "energy_above_hull_meV_per_atom": 2, "magnetic_order": "none"}, "notes_on_the_results": {"notes": ["The crystal has next to no gap, but the slab has one of 0.21 eV, and its Fermi level is taken at the middle of that. So its levels are unreliable, and aren't given as values.", "The atoms of so soft a crystal can stay where the learned potential left them, with forces under the limit, so the outer atoms' moves are unsure.", "The remaining notes are on the crystal's structure and ground state.", "The ground state's bands, in r²SCAN+rVV10, touch or overlap only slightly, and that functional can close a real gap."]}, "run_times": {"this_property": ["The learned potential PET-OMat, first guess at the structure, which DFT may not use (5 atoms): 10 s on 4 vCPUs (Intel Xeon).", "The learned potential PET-OMat, screening and relaxations of candidate slabs, 3 runs (at most 112 atoms): from 23 s (1 face) to 2.2 min (14 faces) on 16 vCPUs (AMD EPYC), summing to 3.2 min.", "r²SCAN+rVV10 relaxation in a fixed cell, 3 runs (cell with vacuum): from 7 s (10 atoms, 64 k-points, 4 steps) to 2.1 min (40 atoms, 16 k-points, 7 steps) on 16 vCPUs, summing to 3.4 min.", "r²SCAN+rVV10 single point, 5 runs: from 10 s (10 atoms, 144 k-points, cell with vacuum) to 2.0 min (40 atoms, 36 k-points, cell with vacuum) on 16 vCPUs, summing to 4.3 min.", "r²SCAN+rVV10 single point (5 atoms, 1,008 k-points): 45 s on 4 vCPUs (Intel Xeon).", "r²SCAN+rVV10 single point with band energies, 3 runs (cell with vacuum): from 10 s (10 atoms, 144 k-points, bands at 12 k-points) to 1.8 min (20 atoms, 72 k-points, bands at 18 k-points) on 16 vCPUs, summing to 3.2 min.", "Together these used 3.8 vCPU-hours.", "These runs were for 3 cuts of its faces together."]}}